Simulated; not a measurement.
{"formula": "LaAl2", "space_group": "Fd-3m", "property": "the elastic constants, and the bulk, shear and Young's moduli", "method": {"name": "small strains, starting from the crystal as relaxed in PBE+D3", "program": "our DFT code", "run_in": "PBE+D3", "as_run": ["Our DFT code strained the relaxed crystal, in PBE+D3."], "in_general": "The cell is strained slightly along each independent direction, its atoms are relaxed, and the elastic constants are read from the stresses, in the ground state's own method and magnetic order. The moduli are Hill's means for a dense polycrystal at 0 K. They say how a perfect crystal gives at first, and nothing of when it yields or breaks. Our DFT code, VASP or ABINIT gives the forces and stresses, and our own scripts fit the constants to them. Outside our DFT code they also relax the atoms, and they correct VASP's stress for its cutoff."}, "notes": ["Our DFT code strained the relaxed crystal, in PBE+D3."], "values": {"bulk_modulus_in_GPa": 72, "shear_modulus_in_GPa": 49, "Young's_modulus_in_GPa": 121}, "structure": {"origin_choice": 2, "cell": {"a": 8.038}, "sites": [["La", "8a", 0.125, 0.125, 0.125], ["Al", "16d", 0.5, 0.5, 0.5]], "relaxed_in": "PBE+D3", "starting_structure": "a calculated one from the Materials Project"}, "notes_on_the_results": {"notes": ["Elastic constants in GPa (atoms relaxed under strains of about 2%): C₁₁ = 149, C₁₂ = 33.5, C₄₄ = 44.7.", "A polycrystal, by Hill's mean: bulk modulus 72.0 GPa, shear modulus 49.5 GPa, Young's modulus 121 GPa, Poisson's ratio 0.22."]}, "run_times": {"this_calculation": ["Our DFT code, PBE+D3 relaxation in a fixed cell for the elastic constants, 2 runs (6 atoms, 12×12×12 k-mesh, 3 steps): 12 to 16 s each on 16 vCPUs (Intel Xeon)."]}}